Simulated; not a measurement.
{"formula": "LaRuB4", "space_group": "Pbam", "property": "optical response and colour of a metal", "method": {"name": "r²SCAN", "program": "dft", "known_error": "In our tests on 21 metals, its reflectance near 633 nm missed the measured one by 4 percentage points in the median, but by 19 to 28 in copper, TiN and AuAl₂, and in an earlier test by 38 in VN."}, "notes": ["The spectrum is that of independent particles, without local fields or spin–orbit coupling. The free electrons' damping isn't calculated, but taken as 0.1 eV. The transitions between bands are smeared by 0.1 eV, and their lifetimes, which would smooth peaks and dips, are left out.", "A reflectance is a flat surface's at normal incidence, and the colour is that of its mirror reflection in daylight. They and ε are means over polarisations. The film is free-standing and has that mean ε, and the sunlight is AM1.5G. The sphere is far smaller than the wavelength, and a value for a range is a mean over photon energy.", "r²SCAN misplaces the f levels of La, so the transitions from or to them are unreliable.", "The lowest plasmon is taken as the first energy at which ε₁ rises through zero with an ε₂ under 2, or under 5 if that zero is sharp. The strongest peak of energy loss can lie far higher. Over 8 eV ε₁ often grazes zero, so the plasmon can be many eV wide, and another zero could have counted. Its energy hasn't been tested against measurement."], "structure": {"cell": {"a": 6.115, "b": 11.851, "c": 3.69}, "sites": [["La", "4g", 0.1255, 0.1508, 0], ["Ru", "4g", 0.1365, 0.4092, 0], ["B", "4h", 0.0229, 0.686, 0.5], ["B", "4h", 0.1091, 0.5444, 0.5], ["B", "4h", 0.1438, 0.9683, 0.5], ["B", "4h", 0.2217, 0.8188, 0.5]], "relaxed_in": "r²SCAN", "starting_structure": "a calculated one from the Alexandria database"}, "values": {"unscreened_plasma_energy_of_free_electrons_eV": 2.21, "least_unscreened_plasma_energy_over_polarisations_eV": 2.16, "polarisation_of_plasmon_and_onset": "none, as they are those of the mean ε", "lowest_plasmon_eV": 19.11, "interband_onset_eV": null, "reflectance_percent": {"450 nm": 44, "550 nm": 45, "633 nm": 44, "650 nm": 44}, "permittivity_at_633_nm": {"ε1": 14, "ε2": 15}, "interband_ε2": {"0.5 eV": 20, "0.75 eV": 16, "1 eV": 15, "1.25 eV": 15, "1.5 eV": 13, "2 eV": 15, "3 eV": 13, "5 eV": 10}, "colour_CIELAB": {"L*": 72, "a*": -1, "b*": 1, "C*": 1}, "sunlight_absorbed_by_an_opaque_piece_percent": 56, "daylight_through_a_10_nm_film_percent": 26, "width_of_hyperbolic_range_eV": 0.0, "absorption_of_a_small_sphere_in_water_um2_per_um3": {"400 to 700 nm": 9.5, "700 to 1350 nm": 4.5}, "mean_interband_ε2_from_800_to_2500_nm": 16}, "ground_state": {"method": "r²SCAN", "program": "dft", "energy_above_hull_meV_per_atom": 95, "magnetic_order": "none"}, "notes_on_the_results": {"notes": ["The mean ε₁ first rises through zero at 0.38 eV, but with an ε₂ of 30 that is too damped to count as a plasmon. The lowest zero that is sharp, or has little loss, is the plasmon at 19.11 eV.", "Up to 8 eV, the mean ε₂ of the transitions between bands has a local peak of 16 at 2.2 eV. It is already over 1 at 0.3 eV, the lowest energy that is looked at, so no onset is given. A clear window, in which it stays under 1 just above the plasmon, is looked for only where the plasmon lies under 5 eV.", "At 633 nm, by axis, ε is 11 + 10i along a, 13 + 13i along b and 17 + 22i along c. Depending on the polarisation, it reflects 38% along a, 42% along b and 51% along c, a contrast of 12 points by the unrounded values.", "Between 0.5 and 5 eV, a small sphere of it in water absorbs with its most prominent peak at 1.44 eV, where its cross-section for each volume is 5.8 μm² per μm³ and ε is 6.9 + 11i for the polarisation that absorbs most. By 5 eV that cross-section has risen further, to 42. The sphere's plasmon needs ε₁ near −3.5 and a small ε₂.", "From 4.44 eV to 8 eV, the highest that is looked at, ε₁ is negative for one polarisation and positive for another, and that is the widest of several such stretches. But to count as hyperbolic it has to be larger in size than ε₂ in both, and no such range is 0.05 eV wide. Within that stretch it comes nearest at 4.80 eV, where ε is 3.3 + 10i along a, 3.8 + 12i along b and −3.3 + 12i along c."]}, "run_times": {"this_property": ["r²SCAN single point with independent-particle optics (24 atoms, 240 k-points, 120-point k-mesh for the optics, 236 bands, k·p interpolation between the k-points): 45 s on 16 vCPUs (AMD EPYC)."]}}